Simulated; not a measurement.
{"formula": "VNi2", "space_group": "Immm", "property": "electron–phonon coupling and superconductivity", "method": {"name": "Harmonic phonons and their coupling to the electrons by linear response in r²SCAN, without spin–orbit coupling, and then the isotropic Eliashberg equations, with an assumed μ* of 0.13, the conventional value (arXiv:cond-mat/9604124), which we take at the phonons' root mean square energy", "program": "dft", "known_error": "In our tests on 39 superconductors it gave 0.3 to 5.5 times the measured transition temperature, and typically 1.3 times, on 20 its λ was typically 1.5 times the value inferred from experiment, and a few metals that hardly superconduct, or don't, got transitions of up to 12 K."}, "notes": ["The mesh of phonons stands for a supercell 13 Å wide. The electrons' smearing of 0.4 eV, with which the phonons were calculated, can hide a weak charge-density wave. For the sums over the Fermi surface, the phonons and their coupling were interpolated onto a much denser mesh.", "In our test, V and two compounds of Ni got three to five times their measured transitions, and other crystals that are rich in V, Cr or Ni may too.", "A transition temperature of zero means that none was found down to 0.1 K.", "Our own script gets the gap at 0 K, which is Δ and not 2Δ, from the isotropic transition by Mitrović's fit, the coherence length from that gap, and the penetration depth from λ and the plasma energy, as means over directions for a crystal without defects."], "caution": "Some of these results are doubtful; see the notes after them.", "structure": {"cell": {"a": 2.501, "b": 3.534, "c": 7.535}, "sites": [["V", "2a", 0, 0, 0], ["Ni", "4i", 0, 0, 0.3318]], "relaxed_in": "r²SCAN", "starting_structure": "a measured one from the Crystallography Open Database"}, "values": {"electron_phonon_coupling_lambda": 0.38, "lambda_by_the_element_that_moves": {"V": 0.13, "Ni": 0.25}, "three_lowest_branches_share_of_lambda_percent": 44, "most_strongly_coupled_share_of_the_zone_that_gives_half_of_lambda_percent": 37, "superconducting_temperature_K": 0.26, "superconducting_temperature_at_other_mu_star_K": {"0.10": 0.72, "0.16": 0}, "superconducting_temperature_anisotropic_K": 0.67, "superconducting_temperature_by_mcmillans_formula_K": 0.3, "superconducting_temperature_by_allen_and_dynes_formula_K": 0.31, "superconducting_gap_meV": 0.04, "london_penetration_depth_nm": 43, "coherence_length_nm": 1500, "sommerfeld_coefficient_with_phonon_enhancement_mJ_per_K2_per_mol_of_formula_units": 7.9, "states_of_both_spins_at_fermi_level_per_eV_per_atom": 0.81, "plasma_energy_eV": 5.4, "root_mean_square_fermi_speed_1e6_m_per_s": 0.39, "coupling_weighted_logarithmic_mean_phonon_energy_meV": 23, "coupling_weighted_root_mean_square_phonon_energy_meV": 26, "lambda_times_mean_square_phonon_energy_meV2": 250, "phonon_energy_below_which_half_of_lambda_lies_meV": 25, "highest_phonon_energy_meV": 44}, "ground_state": {"method": "r²SCAN", "program": "dft", "energy_above_hull_meV_per_atom": 0, "magnetic_order": "none"}, "notes_on_the_results": {"notes": ["The anisotropic transition temperature is from equations that let the gap vary over the Fermi surface, and follow the density of states away from the Fermi level. At a quarter of that temperature, the middle 90% of the states at the Fermi level have gaps of 0.029 to 0.137 meV, a spread of 141% of their mean. With a transition under 1 K, that spread is unsure, and isn't among the values.", "With an eighth of the points on the mesh for the Fermi surface, λ comes out 1% lower, and the transition within 0.1 K. The full mesh's density of states is within 3% of the converged one. The phonons' own mesh wasn't refined. At q = (0, 0.5, 0.5) and q = (0.5, 0.5, 0) in the reciprocal axes of the cell that is given, where a distortion would double the primitive cell, the phonons are merely interpolated, so an instability there could be missed."]}, "run_times": {"this_property": ["r²SCAN single point (3 atoms, 243 k-points): 6 s on 4 vCPUs (AMD EPYC).", "r²SCAN relaxation (3 atoms, 1,125 k-points, 6 steps): 8 s on 4 vCPUs (AMD EPYC).", "r²SCAN relaxation (3 atoms, 6,561 k-points, 7 steps): 15 s on 16 vCPUs (AMD EPYC).", "r²SCAN DFPT electron–phonon coupling with its ground state, Boltzmann resistivity and Eliashberg equations (3 atoms, 1,296 k-points, 48-point q-mesh, 24,576-point fine k- and q-mesh): 63 min on 60 vCPUs (Intel Xeon).", "Together these used 63 vCPU-hours."]}}